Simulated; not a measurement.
{"formula": "RbK2NpBr6", "space_group": "P2_1/c", "property": "Mössbauer parameters", "of": {"nucleus": "237Np"}, "method": {"name": "r²SCAN", "program": "dft", "known_error": "In our tests its isomer shifts missed 6 measured ones by 6 mm/s on average, of a range of 92."}, "notes": ["The parameters are for atoms at rest. They are calculated with harder PAW data than usual. Velocities are for the γ ray of 59.54 keV. They are calculated without the U, on the structure and in the magnetic order that r²SCAN+U gave. The coupling is eQVzz, for the ground level's tabulated quadrupole moment Q of +3886 mb (Stone, IAEA, INDC(NDS)-0833, 2021).", "The isomer shift is against NpAl₂, from the density at the nucleus by a straight line that is fitted to the measured shifts of 6 sites. So few sites, of which only one is in a metal, make the known error itself unsure. The one of Np(VI) was missed by 16 mm/s when it was left out of the fit. We haven't compared this nucleus's calculated couplings with measured ones.", "Spin–orbit coupling is left out, which can move the gradients at and beside Np. In our tests it moved some heavy elements' by next to nothing, and Bi's in Bi₂Se₃ by over half.", "The gradients are those of the magnetic state, whose order, uneven filling of the orbitals or slight distortion can give a site a gradient or an asymmetry that the structure's symmetry forbids.", "The remaining notes are on the crystal's structure and ground state.", "The ground state's moments on neptunium are the spins alone, without the orbital moments that spin–orbit coupling brings. The real moments on neptunium, and their order, may be quite different, or they may vanish.", "r²SCAN+U can choose the wrong magnetic order, or give one to a crystal that really has none."], "caution": "The crystal's structure or ground state is in some doubt; see the notes after the results.", "structure": {"cell": {"a": 7.849, "b": 8.646, "c": 14.12, "beta": 125.98}, "sites": [["Rb", "2a", 0, 0, 0], ["K", "4e", 0.2761, 0.0855, 0.7411], ["Np", "2d", 0.5, 0, 0.5], ["Br", "4e", 0.119, 0.0752, 0.2701], ["Br", "4e", 0.2644, 0.6718, 0.0635], ["Br", "4e", 0.4317, 0.217, 0.0867]], "relaxed_in": "r²SCAN+U (U = 1 eV on Np)", "starting_structure": "a calculated one from the Alexandria database"}, "values": {"sites": {"Np": {"isomer_shift_mm_per_s": 29, "quadrupole_coupling_mm_per_s": null}}}, "ground_state": {"method": "r²SCAN+U", "program": "dft", "energy_above_hull_meV_per_atom": 31, "magnetic_order": "ferromagnetic", "kind_of_order_is_decided_in_this_method": false}, "notes_on_the_results": {"notes": ["At Np the calculation gives a quadrupole coupling eQVzz of −15.44 mm/s, from Vzz = −7.89 at 45° to its shortest bond (to Br) and η = 0.65, with Vzz in 10²¹ V/m².", "No quadrupole coupling is given as a value, since the f shell may be partly filled, and this calculation can't be relied on for which of its orbitals are filled.", "No hyperfine field is given, since at Np it usually comes mostly from the 5f electrons' orbital moment, which needs spin–orbit coupling.", "The remaining notes are on the crystal's structure and ground state.", "The magnetic order is undecided, since the lowest states are too close to rank with confidence. The spins lie 7.8 Å or more apart and hardly couple, so they would be paramagnetic at all but the lowest temperatures.", "The electrons with a U may settle in several states, and this is the lowest that a search found in this cell."]}, "run_times": {"this_property": ["r²SCAN single point (20 atoms, 12 k-points, spin-polarised): 2.5 min on 4 vCPUs (Intel Xeon).", "r²SCAN single point (20 atoms, 60 k-points, spin-polarised): 64 s on 16 vCPUs (Intel Xeon).", "r²SCAN single point with electric field gradients (20 atoms, 60 k-points, spin-polarised, 800 eV cutoff): 5.4 min on 16 vCPUs (Intel Xeon).", "Together these used 1.9 vCPU-hours."]}}